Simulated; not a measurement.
{"subject": "Diffusion of one Pt adatom on Cu(110) under 3% of biaxial tension", "series": ["Adatoms on Cu(110) under 3% of biaxial tension, in which the adatom changes", "Pt adatoms on Cu(110), under strain, in which the biaxial strain changes"], "substrate": "The cell has Cu₈₄ and one adatom, in 10.37 × 11.00 Å at 90°, and is 23.1 Å high. It was cut from the fcc crystal (a = 3.561 Å in r²SCAN+rVV10), with close-packed rows along x, and its lowest 36 atoms are held. The clean slab was relaxed in each semilocal method, also from one random shake, which found nothing lower by over 0.02 eV. No other reconstruction was tried, whatever the real face does.", "method": {"r²SCAN+rVV10": "Plane-wave PAW in the DFT code, with a cutoff of 570 eV (the middle of a smooth one), 3 × 3 k-points centred on Γ, Gaussian smearing of 0.15 eV extrapolated to zero, and a dipole correction. Sites and saddles were run without spin, unless a test of each found a lower magnetic state. Each site and saddle is converged to 0.03 eV/Å on DFT's own forces, and each saddle's DFT curvature along its path is negative or nearly zero, unless a doubt says otherwise. Forces had an SCF tolerance of 1e-6 eV an atom, which is looser than the default. Each energy had the default, and the program's search for lower electronic states.", "PBEsol": "Converged in the same way at its own lattice constant (+0.1%), with a cutoff of 420 eV. Its points began at r²SCAN+rVV10's, and it had no search of its own for other sites or paths.", "RPBE": "Converged in the same way at its own lattice constant (+3.2%), with a cutoff of 420 eV. Its points began at r²SCAN+rVV10's, and it had no search of its own for other sites or paths.", "search": "The learned potential PET-MAD-S v1.6.0, corrected to this case's 16 r²SCAN+rVV10 points, proposed the structures. From 7 unlike places it found 1 site and traced 2 paths between sites, and 2 exchanges with one surface atom, of which DFT followed the lowest if it came within about 0.6 eV of the hops. Every energy here is DFT's, but which sites a saddle joins, and the stability of each point in other directions, rest on that corrected potential.", "left_out": "The energies have no zero-point or thermal part, and no spin–orbit coupling. The cell is neutral, and the surface has no defects but those named."}, "known_errors": ["No measurement on a strained, capped, alloyed or partly covered metal was compared. Against 87 measured barriers on flat faces, mostly of metals, r²SCAN+rVV10's median error is 26% (0.08 eV), more often too high than too low, which misses our mark of 20%. Between cases that share an adatom or a substrate and differ by over 0.1 eV, it has the right order in 169 of 186 pairs, with a mean error of 47% of the mean difference. The measurements have errors too, and those of different laboratories sometimes differ severalfold. On the 67 that all three have, the median errors are 25% in r²SCAN+rVV10, 26% in PBEsol and 19% in RPBE.", "Against 26 measured adsorption energies of metal atoms, nearly all on metals, r²SCAN+rVV10's median error is 26% (0.53 eV; always guessing the measured median gives 15%), and it binds too strongly in 21. That misses our mark of 10%.", "A harder search from other starts, begun on another potential, was made for 24 random cases of this sort. It changed none of 31 barriers by over 0.03 eV, and 2 more had a value in only one of the searches. Rearranged structures are only met by chance, and it met one over 0.1 eV below the usual search's lowest in 1 of those cases. In one its lowest site was 1.6 eV (20%) higher.", "In 15 random cases on flat metals, two more layers with a finer k-mesh and more vacuum changed barriers by a mean of 0.01 eV (2% of their mean size) and at most 0.03 eV, and adsorption energies by a mean of 0.04 eV (1% or less of their mean size) and at most 0.14 eV. In 1 case the larger cell gave no barrier. In one more the two cells' lowest sites were unlike structures, 2.8 eV apart.", "In 11 random cases on flat metals, a wider cell changed barriers by a mean of 0.01 eV (3% of their mean size) and at most 0.07 eV, and adsorption energies by a mean of 0.04 eV (1% of their mean size) and at most 0.11 eV. In one more the two cells' lowest sites were unlike structures, 1.1 eV apart."], "meanings": "An adsorption energy is from the clean slab and the free atom, and is negative where the atom binds. A barrier for hopping is the highest saddle on the lowest route that was found from the adatom's lowest site to a copy of it, less that site's energy. A structure counts as rearranged, and not as a site, if an atom of the slab has left its place, or if the adatom lies over 2 Å below where it would touch the slab from above (by covalent radii). In an exchange the adatom takes a surface atom's place, and that atom becomes the adatom. Its barrier also counts from the lowest site.", "doubts": ["Some of these results are doubtful; see the notes after them."], "energies_eV": {"barrier for hopping, in the easiest direction": {"r²SCAN+rVV10": 0.484, "PBEsol": 0.49, "RPBE": 0.426}, "barrier for hopping, in any other direction": {"r²SCAN+rVV10": 1.893, "PBEsol": 1.889, "RPBE": 1.554}, "barrier for exchange with a surface atom": {"r²SCAN+rVV10": 0.382, "PBEsol": 0.388, "RPBE": 0.343}, "adsorption energy": {"r²SCAN+rVV10": -5.842, "PBEsol": -6.043, "RPBE": -4.756}, "adsorption energy in the rearranged structure": {"r²SCAN+rVV10": -6.22}}, "agreement_between_methods": ["The barrier for hopping spans 0.064 eV among these 3 methods, or 14% of their mean size.", "The adsorption energy spans 1.287 eV among these 3 methods, or 23% of their mean size.", "Of the easiest hop and exchange, exchange is lower in r²SCAN+rVV10, PBEsol and RPBE.", "They agree on the sign of each energy that more than one of them gives."], "rates_per_second": {"about": "At 25, 100, 250 and 400 °C, for crossing one copy of that saddle from the site that its barrier counts from, by transition-state theory with no tunnelling or recrossing. Every method takes r²SCAN+rVV10's prefactors, which treat the adatom alone, on a held slab, as a quantum harmonic oscillator. The prefactors haven't been checked against measurements, and an error of 0.1 eV in a barrier changes a rate 49-fold at 25 °C and 5.6-fold at 400 °C.", "hopping, in the easiest direction": {"prefactor": "1.7e12, 1.7e12, 1.7e12, 1.7e12 (from vibrations of 2.0, 3.1 and 3.8 THz at the site, and 3.7 and 3.7 THz across the saddle)", "r²SCAN+rVV10": "1.1e4, 5.1e5, 3.8e7, 4.1e8", "PBEsol": "9.1e3, 4.2e5, 3.3e7, 3.7e8", "RPBE": "1.1e5, 3.1e6, 1.4e8, 1.1e9", "fastest_over_slowest": "12, 7.3, 4.1, 3"}, "hopping, in any other direction": {"prefactor": "1.6e12, 1.6e12, 1.6e12, 1.6e12 (from vibrations of 2.0, 3.1 and 3.8 THz at the site, and 3.8 and 4.0 THz across the saddle)", "r²SCAN+rVV10": "1.6e-20, 4.3e-14, 9.2e-7, 1.1e-2", "PBEsol": "1.9e-20, 4.9e-14, 1.0e-6, 1.1e-2", "RPBE": "8.6e-15, 1.6e-9, 1.7e-3, 3.7e0", "fastest_over_slowest": "5.4e5, 3.8e4, 1.8e3, 3.5e2"}, "exchange with a surface atom": {"prefactor": "1.7e12, 1.7e12, 1.7e12, 1.7e12 (assumed to be that for hopping in the easiest direction, so these rates may be tenfold off or more)", "r²SCAN+rVV10": "6.1e5, 1.2e7, 3.6e8, 2.4e9", "PBEsol": "4.8e5, 1.0e7, 3.2e8, 2.2e9", "RPBE": "2.8e6, 4.1e7, 8.7e8, 4.7e9", "fastest_over_slowest": "5.8, 4.1, 2.7, 2.2"}}, "routes_in_r²SCAN+rVV10": {"barrier for hopping, in the easiest direction": "The route runs along the close-packed rows. On the corrected potential the route has 1 move, of 2.6 Å, and advances by (-2.6, 0.0) Å.", "barrier for hopping, in any other direction": "The route runs across the close-packed rows. On the corrected potential the route has 1 move, of 3.7 Å, and advances by (0.0, -3.7) Å.", "barrier for exchange with a surface atom": "On the corrected potential the Cu atom that is pushed out ends 4.6 Å from where the adatom was, across the close-packed rows."}, "sites_and_saddles_in_r²SCAN+rVV10": {"lowest site": {"place": "a hollow of the trough", "nearest_neighbours_A": "1 Cu at 2.42, 4 Cu at 2.52", "height_over_the_clean_slab's_outermost_atom_A": 1.18, "most_displaced_atom_of_the_slab": "Cu, by 0.16 Å", "adatom's_Bader_charge_e": -0.61, "adatom's_Hirshfeld_moment_muB": 0.0, "change_in_the_work_function_eV": 0.09, "atoms_around_the_adatom_A": "Pt 0.00 0.00 0.00; Cu 0.00 0.00 -2.42; Cu 1.31 1.83 -1.13; Cu 1.31 -1.83 -1.13; Cu -1.31 -1.83 -1.13; Cu -1.31 1.83 -1.13; Cu 2.61 0.00 -2.26; Cu -2.61 0.00 -2.26"}, "saddle of the hop in the easiest direction": {"energy_over_the_lowest_site_eV": 0.484, "place": "a long bridge, in the trough", "nearest_neighbours_A": "1 Cu at 2.39, 1 Cu at 2.40, 2 Cu at 2.54", "height_over_the_clean_slab's_outermost_atom_A": 1.13, "most_displaced_atom_of_the_slab": "Cu, by 0.28 Å", "adatom's_Bader_charge_e": -0.59, "adatom's_Hirshfeld_moment_muB": 0.0, "change_in_the_work_function_eV": 0.06, "adatom's_rough_share_of_the_motion_along_the_path": 0.81, "atoms_around_the_adatom_A": "Pt 0.00 0.00 0.00; Cu 0.00 2.11 -1.13; Cu 0.00 -2.11 -1.13; Cu 1.27 0.00 -2.19; Cu -1.27 0.00 -2.20; Cu -2.54 1.82 -1.08; Cu -2.54 -1.82 -1.08; Cu 2.54 -1.82 -1.08; Cu 2.54 1.82 -1.08; Cu 0.00 -1.86 -3.51; Cu 0.00 1.86 -3.51"}, "saddle of the hop in another direction": {"energy_over_the_lowest_site_eV": 1.893, "place": "a short bridge, on a row", "nearest_neighbours_A": "2 Cu at 2.30", "height_over_the_clean_slab's_outermost_atom_A": 1.44, "most_displaced_atom_of_the_slab": "Cu, by 0.44 Å", "adatom's_Bader_charge_e": -0.5, "adatom's_Hirshfeld_moment_muB": 0.0, "change_in_the_work_function_eV": 0.07, "adatom's_rough_share_of_the_motion_along_the_path": 0.91, "atoms_around_the_adatom_A": "Pt 0.00 0.00 0.00; Cu 1.73 0.00 -1.52; Cu -1.73 0.00 -1.52; Cu 0.00 1.69 -2.34; Cu 0.00 -1.69 -2.34; Cu -1.30 0.00 -3.84; Cu 1.30 0.00 -3.84; Cu -1.29 3.65 -1.43; Cu 1.29 3.65 -1.43; Cu 1.29 -3.65 -1.43; Cu -1.29 -3.65 -1.43; Cu -2.66 -1.90 -2.57; Cu -2.66 1.90 -2.57; Cu 2.66 1.90 -2.57; Cu 2.66 -1.90 -2.57"}, "saddle of the exchange": {"energy_over_the_lowest_site_eV": 0.382, "nearest_neighbours_A": "1 Cu at 2.40, 1 Cu at 2.44, 1 Cu at 2.50, 1 Cu at 2.57, 1 Cu at 2.58", "height_over_the_clean_slab's_outermost_atom_A": 0.88, "most_displaced_atom_of_the_slab": "Cu, by 0.98 Å, with its neighbours 1 Cu at 2.34, 1 Cu at 2.36, 1 Pt at 2.44, 1 Cu at 2.60, 2 Cu at 2.69 Å", "adatom's_Bader_charge_e": -0.63, "adatom's_Hirshfeld_moment_muB": 0.0, "change_in_the_work_function_eV": 0.12, "adatom's_rough_share_of_the_motion_along_the_path": 0.41, "atoms_around_the_adatom_A": "Pt 0.00 0.00 0.00; Cu 0.94 0.43 -2.16; Cu -0.48 -2.35 -0.45; Cu -0.47 2.30 -0.84; Cu -1.68 0.38 -1.91; Cu 2.00 -1.41 -0.83; Cu 2.10 2.13 -0.83; Cu -2.91 -1.50 -0.84; Cu -0.41 -1.50 -3.15; Cu -3.02 2.23 -0.86; Cu -0.41 2.25 -3.26; Cu 3.49 0.36 -1.96; Cu 0.95 -3.35 -2.04; Cu 2.19 -1.47 -3.25"}, "end of the exchange": {"nearest_neighbours_A": "1 Cu at 2.50, 1 Cu at 2.52, 2 Cu at 2.56, 1 Cu at 2.57, 1 Cu at 2.59, 2 Cu at 2.61", "height_over_the_clean_slab's_outermost_atom_A": 0.09, "most_displaced_atom_of_the_slab": "Cu, by 2.56 Å, with its neighbours 1 Cu at 2.33, 1 Cu at 2.45, 1 Cu at 2.48, 1 Cu at 2.50, 1 Pt at 2.52 Å", "place": "in the place of the atom that it pushed out", "adatom's_Bader_charge_e": -0.67, "adatom's_Hirshfeld_moment_muB": 0.0, "change_in_the_work_function_eV": 0.03, "atoms_around_the_adatom_A": "Pt 0.00 0.00 0.00; Cu 0.00 0.03 -2.50; Cu 1.35 -1.86 1.03; Cu -1.32 -1.85 -1.16; Cu 1.31 1.87 -1.16; Cu -1.31 1.88 -1.16; Cu -2.59 0.02 -0.05; Cu 1.32 -1.84 -1.30; Cu 2.61 0.02 -0.04; Cu -2.60 0.02 -2.45; Cu 2.62 0.03 -2.46; Cu 0.03 -3.66 -0.05; Cu 0.01 3.70 -0.08"}}, "clean_surface": {"work_function_eV": {"r²SCAN+rVV10": 4.5, "PBEsol": 4.54, "RPBE": 4.24}, "top_layer's_d_band_centre_from_the_Fermi_level_eV": {"r²SCAN+rVV10": {"Cu": -2.35}}}, "free_atom": {"moment_muB": {"r²SCAN+rVV10": 2.0, "PBEsol": 2.0, "RPBE": 2.0}, "has_fractional_occupations_in": ["PBEsol"]}, "notes_on_the_results": {"doubts": ["The search met a structure in which the atom has gone beneath the surface, or displaced or reacted with its atoms, and which is 0.38 eV lower in r²SCAN+rVV10. So any barriers are those of a metastable adatom. In r²SCAN+rVV10 that structure is the exchange's end."]}, "run_times": ["r²SCAN+rVV10 relaxation of a bulk metal in the DFT code (1 atoms): 8 s on 8 vCPUs (AMD EPYC).", "r²SCAN+rVV10 relaxation of a clean slab (84 atoms): 434 s on 16 vCPUs (AMD EPYC).", "search for sites and paths on the learned potential PET-MAD-S v1.6.0 (85 atoms): 291 s on 8 vCPUs (AMD EPYC).", "r²SCAN+rVV10 single points that steer the search in the DFT code, 4 runs (85 atoms): 19 to 22 s each on one H100.", "search for sites and paths on the learned potential PET-MAD-S v1.6.0, corrected to the DFT points so far, 2 runs (85 atoms): 312 to 414 s each on 8 vCPUs (AMD EPYC, Intel Xeon).", "r²SCAN+rVV10 points that settle a minimum, and its search for lower states, in the DFT code, 2 runs (85 atoms): 49 to 60 s each on one H100.", "r²SCAN+rVV10 points that settle a saddle, and its search for lower states, in the DFT code, 3 runs (85 atoms): 56 to 77 s each on one H100.", "r²SCAN+rVV10 single point of a clean slab, with the search for lower states, in the DFT code (84 atoms): 1,481 s on 16 vCPUs (AMD EPYC 9755).", "r²SCAN+rVV10 states of a free atom in the DFT code (1 atoms): 323 s on 8 vCPUs (AMD EPYC).", "r²SCAN+rVV10 single points for the adatom's vibrations in the DFT code, 3 runs (85 atoms): 29 to 38 s each on one H100.", "PBEsol relaxation of a bulk metal in the DFT code (1 atoms): 7 s on 8 vCPUs (AMD EPYC).", "PBEsol relaxation of a clean slab, 2 runs (84 atoms): 41 to 439 s each on 16 vCPUs (AMD EPYC).", "PBEsol single point of a clean slab, with the search for lower states, in the DFT code (84 atoms): 490 s on 16 vCPUs (AMD EPYC).", "PBEsol states of a free atom in the DFT code (1 atoms): 16 s on 8 vCPUs (AMD EPYC).", "PBEsol points that settle a minimum, and its search for lower states, in the DFT code (85 atoms): 28 s on one H100.", "PBEsol points that settle a saddle, and its search for lower states, in the DFT code, 3 runs (85 atoms): 33 to 54 s each on one H100.", "RPBE relaxation of a bulk metal in the DFT code (1 atoms): 6 s on 8 vCPUs (AMD EPYC).", "RPBE relaxation of a clean slab, 2 runs (84 atoms): 35 to 494 s each on 16 vCPUs (AMD EPYC).", "RPBE single point of a clean slab, with the search for lower states, in the DFT code (84 atoms): 509 s on 16 vCPUs (AMD EPYC).", "RPBE states of a free atom in the DFT code (1 atoms): 24 s on 8 vCPUs (AMD EPYC).", "RPBE points that settle a minimum, and its search for lower states, in the DFT code (85 atoms): 31 s on one H100.", "RPBE points that settle a saddle, and its search for lower states, in the DFT code, 3 runs (85 atoms): 33 to 68 s each on one H100."]}